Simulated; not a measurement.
{"formula": "TlZnAsO4", "space_group": "P2_1", "property": "piezoelectric response", "method": {"name": "r²SCAN, from the Berry phases and stresses of strained cells, the Born charges and the vibrations at Γ, at 0 K", "program": "dft", "known_error": "In our tests of r²SCAN on three crystals like wurtzite, d₃₃ was 2 to 20% from the measured one, and a soft crystal's coefficients, or those whose electrons' and atoms' parts largely cancel, can be much further off."}, "notes": ["The coefficients are the independent ones of one domain, in Voigt's notation, with x along a and y in the plane of a and b. e is for a held strain, and d for a free crystal. Both change sign in the inverted crystal.", "The values leave out spin–orbit coupling.", "The remaining notes are on the crystal's structure and ground state.", "The gap in r²SCAN is typically 20 to 30% too narrow, by our tests.", "With spin–orbit coupling a gap in r²SCAN is usually too narrow, so it needn't be nearer the real one than the gap without."], "structure": {"cell": {"a": 8.949, "b": 5.645, "c": 8.924, "beta": 91.25}, "sites": [["Tl", "2a", 0.0023, 0, 0.3243], ["Tl", "2a", 0.4972, 0.9659, 0.1874], ["Zn", "2a", 0.172, 0.9521, 0.9268], ["Zn", "2a", 0.3218, 0.4826, 0.4012], ["As", "2a", 0.19, 0.4561, 0.0647], ["As", "2a", 0.313, 0.9817, 0.6009], ["O", "2a", 0.0209, 0.4902, 0.9776], ["O", "2a", 0.1713, 0.3922, 0.2483], ["O", "2a", 0.1799, 0.8779, 0.716], ["O", "2a", 0.2772, 0.2717, 0.5661], ["O", "2a", 0.2853, 0.2378, 0.9782], ["O", "2a", 0.2854, 0.7117, 0.0415], ["O", "2a", 0.3015, 0.8231, 0.44], ["O", "2a", 0.4821, 0.9533, 0.6875]], "relaxed_in": "r²SCAN", "starting_structure": "a calculated one from the Materials Project"}, "values": {"largest_longitudinal_e_C_per_m2": 0.41, "largest_longitudinal_d_pC_per_N": 6.1, "largest_shear_d_pC_per_N": 16.6, "size_of_hydrostatic_d_pC_per_N": 1.9, "largest_longitudinal_g_mV_m_per_N": 49.7, "largest_thickness_coupling_k2_percent": 1.4, "largest_shear_thickness_coupling_k2_percent": 1.8, "largest_clamped_film_e31f_C_per_m2": 0.27, "largest_harvesting_figure_GPa": 0.65, "e_C_per_m2": {"e14": -0.01, "e16": -0.12, "e21": 0.2, "e22": 0.41, "e23": -0.13, "e25": 0.05, "e34": -0.1, "e36": -0.01}, "d_pC_per_N": {"d14": 0.0, "d16": -8.3, "d21": 6.2, "d22": 6.1, "d23": -10.4, "d25": 1.6, "d34": -4.9, "d36": -0.5}, "elastic_constants_GPa": {"C11": 66.9, "C12": 27.8, "C13": 36.1, "C22": 85.2, "C23": 27.9, "C33": 50.3, "C44": 20.7, "C55": 18.4, "C66": 14.3, "C15": -3.1, "C25": 2.6, "C35": -2.0, "C46": 1.1}}, "ground_state": {"method": "r²SCAN", "program": "dft", "energy_above_hull_meV_per_atom": 0, "magnetic_order": "none"}, "notes_on_the_results": {"notes": ["The longitudinal e is largest in size along b, at +0.41 C/m². Of that, −0.31 comes from the electrons with the atoms held, and +0.72 from the atoms' shifts.", "A plate's most nearly longitudinal thickness vibration has a coupling k² of up to 1.4%, with the plate's normal along b. Along it, the static permittivity with the cell held is 15.4, and the stiffness against stretching is 85 GPa. A shear thickness vibration's k² is up to 1.8%, with the normal along (x, y, z) = (0.04, 0.80, 0.60). Its motion is along (x, y, z) = (−0.08, −0.46, 0.88), with an e of 0.20 C/m² in size and a stiffness at zero field of 18.6 GPa. The static permittivity along that normal is 13.5.", "In a film that its substrate holds in the plane, the transverse coefficient e₃₁,f, which is the charge on its faces for a stretch in the plane, is up to 0.27 C/m² in size, with the film's normal along b. With that normal, e₃₁,f is −0.27 C/m² for a stretch along (x, y, z) = (−0.10, 0.00, 0.99), against +0.07 for one across that. Of the −0.27, +0.31 comes from the electrons with the atoms held, and −0.58 from the atoms' shifts. The harvesting figure e₃₁,f²/ε is up to 0.65 GPa, with the normal along (x, y, z) = (0.32, 0.47, 0.82), where e₃₁,f is 0.26 C/m² in size and the film's relative permittivity is 11.6.", "In size, the largest longitudinal d is 6.1 pC/N, along b. The largest voltage coefficient g of a plate with electrodes on its faces, which is d over the free crystal's permittivity, both along its normal, is 49.7 mV m/N, along (x, y, z) = (−0.04, 0.45, 0.89). The largest shear coefficient of any cut is 16.6 pC/N in size, with the field along b, and the shear in the plane normal to the field. The hydrostatic coefficient, which is the polarisation that an equal pressure on all sides gives, is 1.9 pC/N in size. For a field along the polar axis, in whichever sense gives the larger result, the least of the three principal strain coefficients is −6.2 pC/N."]}, "run_times": {"this_property": ["r²SCAN DFPT Γ-point phonons, permittivity and Born charges with their ground state (28 atoms, 24 k-points, further k-points of its own for the field's response): 3.2 min on 16 vCPUs (Intel Xeon).", "r²SCAN single point with Berry-phase polarisation, 9 runs (28 atoms, 45 k-points): 10 to 29 s each on 16 vCPUs, summing to 2.7 min.", "Together these used 95 vCPU-minutes."]}}